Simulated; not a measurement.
{"formula": "NiGa3", "space_group": "Cmcm", "property": "electric field gradients and quadrupole couplings", "method": {"name": "r²SCAN", "program": "our DFT code", "known_error": "In our tests on 74 crystals, 83 quadrupole couplings of various elements lay typically 10% from the measured ones, and within 25% four times in five, though small ones can be far off."}, "notes": ["The gradients are for atoms at rest. Vzz is the tensor's principal value of largest size. A coupling is the size of eQVzz/h, for the isotope's tabulated quadrupole moment Q (Stone, IAEA, INDC(NDS)-0833, 2021). A site's number counts its element's sites in the structure's order.", "The gradient at Ni is less sure than the known error says. In our repeats of gradients over 0.3 × 10²¹ V/m² that passed our other checks, our DFT code's and VASP's sizes differed by over a quarter at 17 of 48 sites of Ni and 12 of 44 of Ir, against 4% of all others."], "caution": "Some of these results are doubtful; see the notes after them.", "values": {"sites": {"Ni": {"Vzz_1e21_V_per_m2": 1.41, "asymmetry": 0.75, "isotope": "61Ni", "quadrupole_coupling_size_MHz": 5.5, "highest_NQR_line_MHz": 3.0}, "Ga1": {"Vzz_1e21_V_per_m2": -9.7, "asymmetry": 0.99, "isotope": "69Ga", "quadrupole_coupling_size_MHz": 40.1, "highest_NQR_line_MHz": 23.1}, "Ga2": {"Vzz_1e21_V_per_m2": -0.85, "asymmetry": 0.01, "Vzz_axis": "at 55° to its shortest bond (to Ni)", "isotope": "69Ga", "quadrupole_coupling_size_MHz": 3.53, "highest_NQR_line_MHz": 1.77}}}, "structure": {"cell": {"a": 3.622, "b": 8.513, "c": 7.647}, "sites": [["Ni", "4c", 0, 0.2173, 0.25], ["Ga", "4c", 0, 0.9322, 0.25], ["Ga", "8f", 0, 0.3564, 0.5448]], "relaxed_in": "r²SCAN", "starting_structure": "a calculated one from the Alexandria database"}, "ground_state": {"method": "r²SCAN", "program": "our DFT code", "energy_above_hull_meV_per_atom": 84, "magnetic_order": "none"}, "notes_on_the_results": {"notes": ["At Ga2, a coarser mesh of k-points changes the gradient by 7%.", "By Löwdin's projections, Ga1's p orbital along the axis of Vzz holds 0.77 electrons, and the two across it 0.55 each on average; Ga2's p orbital along the axis of Vzz holds 0.76 electrons, and the two across it 0.71 each on average. These counts move charge from anions to cations, so they compare only between sites with like neighbours, and to about 0.03 electron. In our tests such counts followed large changes of a gradient, but not always those of about 10%.", "At Ni, a coarser mesh of k-points may change the gradient by up to a quarter, or by 0.04 × 10²¹ V/m² where it is small.", "Where the asymmetry is near 1, Vzz's sign and axis say little.", "The remaining notes are on the crystal's structure and ground state.", "Another structure of this formula, one built by analogy with a form of NiAl₃, in space group Pnma, lies 14 meV per atom below the crystal."]}, "run_times": {"this_property": ["Our DFT code, r²SCAN single point with electric field gradients, 2 runs (8 atoms): 10 s (1,680 k-points) and 25 s (3,456 k-points) on 16 vCPUs (AMD EPYC).", "Our DFT code, r²SCAN single point (8 atoms, 800 k-points): 36 s on 4 vCPUs (AMD EPYC).", "Together these used 12 vCPU-minutes."]}}